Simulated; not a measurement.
{"formula": "CrNi9In2", "space_group": "P4/mmm", "property": "optical response and colour of a metal", "method": {"name": "r²SCAN", "program": "dft", "known_error": "In our tests on 21 metals, its reflectance near 633 nm missed the measured one by 4 percentage points in the median, but by 19 to 28 in copper, TiN and AuAl₂, and in an earlier test by 38 in VN."}, "notes": ["The spectrum is that of independent particles, without local fields or spin–orbit coupling. The free electrons' damping isn't calculated, but taken as 0.1 eV. The transitions between bands are smeared by 0.1 eV, and their lifetimes, which would smooth peaks and dips, are left out.", "A reflectance is a flat surface's at normal incidence, and the colour is that of its mirror reflection in daylight. They and ε are means over polarisations. The film is free-standing and has that mean ε, and the sunlight is AM1.5G. The sphere is far smaller than the wavelength, and a value for a range is a mean over photon energy.", "These are the figures of the magnetic order that is given, and can change much with that order. The plasma energy and colour can be far off if the moments are false.", "The lowest plasmon is taken as the first energy at which ε₁ rises through zero with an ε₂ under 2, or under 5 if that zero is sharp. The strongest peak of energy loss can lie far higher. Over 8 eV ε₁ often grazes zero, so the plasmon can be many eV wide, and another zero could have counted. Its energy hasn't been tested against measurement.", "The remaining notes are on the crystal's structure and ground state.", "r²SCAN puts the magnetic metals Cr, Fe and Co too low in energy beside many of their compounds, so one that has been made can seem unstable, most of all where that element is among its competing phases.", "r²SCAN can give a metal moments that are too large, or that the real one lacks, and can choose the wrong order."], "values": {"unscreened_plasma_energy_of_free_electrons_eV": 2.78, "least_unscreened_plasma_energy_over_polarisations_eV": 2.28, "polarisation_of_plasmon_and_onset": "across c", "lowest_plasmon_eV": 12.51, "interband_onset_eV": null, "reflectance_percent": {"450 nm": 60, "550 nm": 67, "633 nm": 71, "650 nm": 71}, "permittivity_at_633_nm": {"ε1": -16, "ε2": 25}, "interband_ε2": {"0.5 eV": 78, "0.75 eV": 77, "1 eV": 80, "1.25 eV": 57, "1.5 eV": 44, "2 eV": 23, "3 eV": 11, "5 eV": 7.3}, "plasmonic_quality_−ε1/ε2_at_633_nm": 0.65, "colour_CIELAB": {"L*": 86, "a*": 1, "b*": 6, "C*": 6}, "sunlight_absorbed_by_an_opaque_piece_percent": 31, "daylight_through_a_10_nm_film_percent": 22, "width_of_hyperbolic_range_eV": 0.0, "absorption_of_a_small_sphere_in_water_um2_per_um3": {"400 to 700 nm": 16, "700 to 1350 nm": 2.8}, "mean_interband_ε2_from_800_to_2500_nm": 68}, "structure": {"cell": {"a": 3.643, "c": 10.877}, "sites": [["Cr", "1a", 0, 0, 0], ["Ni", "1c", 0.5, 0.5, 0], ["Ni", "2e", 0, 0.5, 0.5], ["Ni", "2h", 0.5, 0.5, 0.3278], ["Ni", "4i", 0, 0.5, 0.1531], ["In", "2g", 0, 0, 0.3281]], "relaxed_in": "r²SCAN", "starting_structure": "a guess, made by putting other elements into a structure that a learned potential had relaxed, and scaling its cell"}, "ground_state": {"method": "r²SCAN", "program": "dft", "energy_above_hull_meV_per_atom": 54, "magnetic_order": "ferrimagnetic"}, "notes_on_the_results": {"notes": ["The free electrons' plasma energy is 2.78 eV (3.0 across c and 2.3 along c). The plasmon is given for light polarised across c, where the crystal conducts best. That polarisation's ε₁ first rises through zero at 0.40 eV, but with an ε₂ of 95 that is too damped to count as a plasmon. The lowest zero that is sharp, or has little loss, is the plasmon at 12.51 eV.", "Up to 8 eV, the mean ε₂ of the transitions between bands has a local peak of 8.4 at 5.4 eV. For light polarised across c, the ε₂ of the transitions between bands is already over 1 at 0.3 eV, the lowest energy that is looked at, so no onset is given. A clear window, in which it stays under 1 just above the plasmon, is looked for only where the plasmon lies under 5 eV.", "At 633 nm, depending on the polarisation, it reflects 72% across c and 69% along c, a contrast of 3 points.", "The absorption of a small sphere of it in water has no strong, clear peak between 0.5 and 5 eV, but rises to 59 μm² per μm³ by 5 eV. The sphere's plasmon needs ε₁ near −3.5 and a small ε₂.", "From 4.73 eV to 5.14 eV, ε₁ is negative for one polarisation and positive for another, and that is the widest of several such stretches. But to count as hyperbolic it has to be larger in size than ε₂ in both, and no such range is 0.05 eV wide. Within that stretch it comes nearest at 5.00 eV, where ε is 0.68 + 7.6i across c and −0.93 + 6.8i along c."]}, "run_times": {"this_property": ["r²SCAN single point with independent-particle optics (12 atoms, 784 k-points, 196-point k-mesh for the optics, 200 bands, k·p interpolation between the k-points, spin-polarised): 68 s on 16 vCPUs (AMD EPYC)."]}}